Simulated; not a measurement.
{"formula": "CaAu2ZnAl2", "space_group": "P-3m1", "property": "Mössbauer parameters", "of": {"nucleus": "197Au"}, "method": {"name": "r²SCAN", "program": "dft", "known_error": "Those of linear gold(I) were 11 to 38% too small, and those of square-planar gold(III) up to 1.9 mm/s off, most of all where the measured one is near zero."}, "notes": ["Spin–orbit coupling is left out, which can move the gradients at and beside Au. In our tests it moved some heavy elements' by next to nothing, and Bi's in Bi₂Se₃ by over half.", "The line was fitted to shifts from −1.47 to +2.45 mm/s, so one outside that range may be further off."], "structure": {"cell": {"a": 4.365, "c": 7.064}, "sites": [["Ca", "1a", 0, 0, 0], ["Au", "2d", "1/3", "2/3", 0.2937], ["Zn", "1b", 0, 0, 0.5], ["Al", "2d", "1/3", "2/3", 0.6816]], "relaxed_in": "r²SCAN", "starting_structure": "a calculated one from the Alexandria database"}, "values": {"sites": {"Au": {"isomer_shift_mm_per_s": null, "quadrupole_splitting_mm_per_s": 1.26, "Vzz_1e21_V_per_m2": 11.9, "asymmetry": 0, "Vzz_axis": "along c (towards a neighbouring Al)"}}}, "ground_state": {"method": "r²SCAN", "program": "dft", "energy_above_hull_meV_per_atom": 68, "magnetic_order": "none"}, "notes_on_the_results": {"notes": ["The parameters are for atoms at rest. Velocities are for the γ ray of 77.3 keV. The splitting has the sign of eQVzz, for the ground level's tabulated quadrupole moment Q of +547 mb (Stone, IAEA, INDC(NDS)-0833, 2021).", "At Au the isomer shift comes out as +5.91 mm/s.", "By Löwdin's projections in the DFT code, Au's d orbitals hold 9.60 electrons, and dxy + dx²−y² − (dxz + dyz)/2 − dz² is −0.05, with z along the axis of Vzz. These counts move charge from anions to cations, so they compare only between sites with like neighbours, and to about 0.03 electron. A positive imbalance makes Vzz more positive, but uneven p orbitals, which aren't counted, often outweigh it.", "The isomer shift is against a source in Pt, from the density at the nucleus by a straight line that is fitted to the measured shifts of 12 sites. It misses those by nearly a fifth of their range, so the shift isn't given as a value."]}, "run_times": {"this_property": ["r²SCAN single point with electric field gradients (6 atoms, 3,600 k-points): 60 s on 4 vCPUs (Intel Xeon).", "r²SCAN single point with electric field gradients on a coarser k-mesh as a check (6 atoms, 1,944 k-points): 33 s on 4 vCPUs (Intel Xeon).", "r²SCAN single point (6 atoms, 847 k-points): 15 s on 4 vCPUs (Intel Xeon).", "Together these used 7.2 vCPU-minutes."]}}